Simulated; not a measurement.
{"material": "amorphous SiO₂/largely crystalline HfO₂ with an oxide layer of 75% Pm and 25% W", "family": "dipole layers between amorphous silica and largely crystalline hafnia", "design": {"dopant": "W", "codopant": "Pm", "share": 75}, "added_cations_1e14_per_cm2": {"Pm": 5.44, "W": 1.81}, "method": "Learned potentials made this structure. NEP89 quenched the two films, and PET-MAD relaxed them, and then, with every mass set to 25 u, melted the middle of the stack at 5000 K, held it at 3200 K for 4.5 ps, cooled it to 1400 K in 9 ps and then to 100 K, and relaxed it. r²SCAN in our DFT code at 500 eV (PAW, Γ point, dipole correction) then relaxed it for up to 12 steps, towards 0.12 eV/Å. Atoms tagged 0 stayed where the potentials put them, and those tagged 2 moved as one body. The undoped stacks' and crystalline oxides' values were calculated beforehand in our DFT code, with the same PAW files. A threshold shift is the vacuum step of a blank, which is the same stack with a layer of HfO₂, less this stack's. The learned potential is poor for open 4f shells, so it melted La in place of Pm, and only the DFT relaxation tells the two apart. There Pm is trivalent, with its 4f electrons held in the core, so their levels are left out of the gap.", "check_against_measurements": "This method missed its check: for six elements, differences between mean shifts were 0.32 V off, where 0.25 was allowed and predicting no change gives 0.44. That supports a large change's direction, and not its size. The other quantities are unchecked. No measured shift was compared for Pm. No measured shift was compared for W.", "limits": "There is no silicon channel, gate metal or fixed charge, and the layer was put at the interface by hand. The potentials have no explicit long-range electrostatics. PET-MAD's energies favour large dipoles more than r²SCAN's do, so it probably exaggerates differences between layers. The slab's free faces can set its gap. The melt's height is fixed by an assumed volume for each oxide, which the added thickness mostly repeats.", "note": "This is one small glass. Its step scatters from glass to glass by 0.6 to 1.2 V, depending on the layer, so only the mean of many is a prediction. A state's shares are as our DFT code divides it among the atoms, and another division would give other shares.", "caution": "Some of these results are doubtful; see the notes after them.", "zero_of_the_shifts": "The blank only adds HfO₂ to HfO₂, which should shift nothing, yet its vacuum step lies 0.26 ± 0.05 V from that of the stack with no layer, for an unknown cause. So the zero of these shifts is unsure by about that much, and those from the blank were mostly more negative than the measured ones.", "threshold_shift_of_all_cells_V": {"mean": -0.418, "standard_error": 0.075, "cells": 128, "mean_from_the_stack_with_no_layer": -0.153}, "r2SCAN": {"vacuum_step_hafnia_less_silica_eV": -1.027, "slab_gap_eV": 2.855, "highest_filled_state_shares": {"Si": 0.03, "O": 0.95, "Hf": 0.0, "Pm": 0.01, "W": 0.0}, "lowest_empty_state_shares": {"Si": 0.01, "O": 0.41, "Hf": 0.03, "Pm": 0.01, "W": 0.54}, "threshold_shift_V": -0.886, "largest_force_left_eV_per_angstrom": 0.106, "dopants": {"Pm": {"effective_coordination_number": 5.55, "oxygen_bond_angstrom": 2.368, "share_of_its_oxygens_on_Si": 0.46, "share_of_its_oxygens_on_Hf": 0.42}, "W": {"effective_coordination_number": 4.07, "oxygen_bond_angstrom": 1.802, "share_of_its_oxygens_on_Si": 0.12, "share_of_its_oxygens_on_Hf": 0.38}}, "Si_O_Si_bridges": 41, "oxygens_on_one_Si": 14, "O_O_bonds": 0}, "structure_from_the_learned_potentials": {"cell_angstrom": [10.5, 10.5, 30.0], "elements": "Si Si O O O O Si Si O Si Si Si O O Si O O O O O Si Si Si O Si Si O O Si Si O Si O O O O O Si Si O O O O O O O O O O O Si O Si O O O Si O O O Si O O O O O O O O Si Si O O O O O O O O Hf Hf O Hf Hf O O Hf O O Hf Hf O O O Hf O O O O O O O Hf O O Hf Hf Hf Hf O O Hf Hf O O O Hf Hf O O O O O O Hf O O Hf Hf O O O O Hf O O Hf O O O Hf O Hf O O O Pm O Pm O Pm Pm O O W O O O Pm O O O W Pm O O O", "tags": "01010001011101111101010101100000111011110001101110110101101000011001101012222211222222211221121212121111111222211221222111212212121221111122111111111111111111111111111", "positions_angstrom": [[0.085, 1.847, 6.386], [1.114, 8.196, 9.423], [5.733, 1.923, 9.048], [1.595, 3.791, 11.072], [9.48, 2.924, 5.755], [9.494, 8.159, 6.326], [8.336, 3.964, 6.382], [2.048, 3.86, 17.718], [6.788, 7.422, 6.096], [3.061, 3.205, 11.487], [6.9, 1.625, 10.116], [6.404, 1.558, 14.407], [6.843, 3.628, 5.807], [3.066, 7.131, 11.93], [3.449, 8.422, 11.129], [5.494, 2.727, 15.018], [5.951, 6.383, 12.625], [9.366, 9.819, 13.165], [8.656, 5.58, 6.277], [8.422, 7.26, 13.031], [0.212, 9.227, 6.677], [0.058, 4.031, 11.354], [4.4, 2.756, 8.653], [9.735, 2.817, 12.191], [8.275, 7.118, 6.758], [8.724, 7.358, 9.907], [1.92, 9.091, 10.585], [4.267, 8.167, 5.315], [3.259, 9.254, 6.065], [3.869, 7.798, 8.433], [1.657, 8.867, 5.954], [5.261, 3.991, 6.068], [7.828, 2.151, 13.791], [7.957, 6.187, 10.72], [0.825, 3.425, 18.73], [4.216, 2.88, 5.443], [4.279, 9.59, 11.903], [5.729, 10.228, 12.151], [7.472, 6.117, 12.307], [3.749, 3.199, 10.022], [1.594, 2.156, 5.837], [10.28, 0.24, 6.19], [2.362, 7.375, 8.861], [4.498, 8.12, 9.875], [0.652, 6.786, 14.579], [8.092, 7.309, 8.378], [8.41, 1.529, 9.474], [2.665, 1.778, 12.173], [7.121, 2.737, 11.284], [3.715, 9.208, 7.635], [8.116, 3.102, 12.508], [8.541, 8.721, 10.824], [5.203, 6.975, 5.994], [7.863, 4.632, 12.856], [8.313, 3.641, 7.962], [6.796, 9.229, 12.815], [8.328, 8.787, 12.48], [0.012, 2.103, 7.987], [10.373, 7.235, 9.842], [4.516, 6.73, 7.433], [3.172, 1.799, 6.114], [5.078, 5.465, 5.368], [3.427, 1.845, 7.725], [10.401, 5.362, 12.263], [9.84, 3.857, 9.915], [3.462, 0.288, 5.557], [4.916, 3.97, 7.68], [2.064, 9.374, 13.302], [6.446, 0.248, 10.8], [9.313, 2.744, 8.856], [0.483, 5.419, 13.812], [0.502, 9.185, 8.295], [5.606, 1.94, 17.676], [4.309, 4.248, 22.873], [1.833, 2.493, 24.63], [4.642, 5.998, 24.684], [9.892, 2.49, 24.685], [1.833, 5.995, 24.631], [0.919, 9.397, 16.142], [9.404, 6.146, 19.302], [3.199, 9.495, 23.157], [7.082, 9.496, 24.629], [5.787, 7.744, 24.259], [0.535, 4.24, 24.26], [4.309, 0.746, 22.873], [1.781, 7.745, 22.672], [0.534, 7.741, 24.259], [0.466, 5.843, 20.492], [4.232, 4.991, 15.883], [0.538, 0.741, 24.26], [8.45, 9.494, 23.157], [0.267, 9.4, 20.737], [2.814, 4.747, 18.877], [9.562, 0.742, 22.872], [4.185, 1.87, 19.168], [7.032, 7.741, 22.672], [2.996, 2.547, 20.885], [1.833, 9.493, 24.63], [0.143, 7.816, 18.808], [7.083, 5.996, 24.632], [8.187, 5.995, 20.986], [2.79, 9.427, 21.075], [6.839, 4.281, 20.444], [5.673, 2.639, 20.523], [5.676, 5.927, 20.913], [1.632, 7.815, 20.481], [1.656, 4.135, 20.603], [3.198, 5.997, 23.158], [5.784, 0.744, 24.26], [4.641, 9.494, 24.684], [7.079, 2.493, 24.629], [5.455, 3.808, 16.797], [9.344, 9.487, 19.166], [9.892, 5.992, 24.682], [1.782, 4.244, 22.674], [9.49, 2.615, 16.953], [8.448, 2.491, 23.158], [8.449, 5.992, 23.157], [4.639, 2.497, 24.685], [7.888, 9.513, 20.895], [0.364, 2.452, 20.889], [6.98, 0.488, 15.461], [9.559, 4.24, 22.873], [8.198, 2.57, 20.996], [3.199, 2.496, 23.157], [7.031, 0.743, 22.673], [8.029, 0.878, 19.032], [5.784, 4.245, 24.261], [9.558, 2.377, 19.331], [7.029, 4.246, 22.674], [8.618, 9.606, 17.241], [1.782, 0.746, 22.672], [9.56, 7.743, 22.87], [6.822, 7.642, 20.579], [5.338, 0.206, 19.626], [2.978, 6.021, 21.052], [6.854, 0.944, 20.64], [5.446, 7.862, 19.179], [4.31, 7.746, 22.871], [9.892, 9.492, 24.684], [1.506, 0.568, 20.536], [8.134, 7.684, 19.079], [4.27, 6.214, 19.43], [7.454, 4.369, 16.259], [1.792, 4.509, 13.837], [3.615, 0.404, 15.454], [0.829, 0.412, 12.163], [3.973, 3.931, 12.577], [9.478, 0.279, 15.507], [3.185, 8.171, 15.475], [6.261, 10.145, 17.494], [2.982, 2.668, 14.569], [3.247, 2.829, 17.335], [5.615, 4.717, 18.668], [9.224, 4.304, 16.385], [1.111, 0.968, 14.482], [9.633, 5.852, 17.238], [1.302, 4.567, 16.508], [3.983, 6.056, 13.664], [8.502, 4.248, 19.03], [9.774, 4.508, 14.698], [2.753, 7.453, 18.838], [2.346, 9.724, 15.022], [1.426, 7.083, 16.783], [0.047, 0.652, 18.952], [2.718, 0.643, 19.006], [5.513, 0.95, 13.195]]}, "structure_after_r2SCAN": {"cell_angstrom": [10.5, 10.5, 30.0], "elements": "Si Si O O O O Si Si O Si Si Si O O Si O O O O O Si Si Si O Si Si O O Si Si O Si O O O O O Si Si O O O O O O O O O O O Si O Si O O O Si O O O Si O O O O O O O O Si Si O O O O O O O O Hf Hf O Hf Hf O O Hf O O Hf Hf O O O Hf O O O O O O O Hf O O Hf Hf Hf Hf O O Hf Hf O O O Hf Hf O O O O O O Hf O O Hf Hf O O O O Hf O O Hf O O O Hf O Hf O O O Pm O Pm O Pm Pm O O W O O O Pm O O O W Pm O O O", "tags": "01010001011101111101010101100000111011110001101110110101101000011001101012222211222222211221121212121111111222211221222111212212121221111122111111111111111111111111111", "positions_angstrom": [[0.085, 1.847, 6.386], [1.092, 8.164, 9.415], [5.733, 1.923, 9.048], [1.57, 3.648, 11.092], [9.48, 2.924, 5.755], [9.494, 8.159, 6.326], [8.336, 3.964, 6.382], [1.889, 3.653, 17.655], [6.788, 7.422, 6.096], [3.009, 3.001, 11.469], [6.898, 1.538, 10.083], [6.361, 1.425, 14.343], [6.843, 3.628, 5.807], [3.067, 7.041, 11.976], [3.403, 8.332, 11.158], [5.362, 2.518, 14.955], [5.91, 6.163, 12.627], [9.281, 9.721, 13.238], [8.656, 5.58, 6.277], [8.358, 7.144, 13.041], [0.212, 9.227, 6.677], [0.042, 3.89, 11.393], [4.4, 2.756, 8.653], [9.72, 2.641, 12.177], [8.275, 7.118, 6.758], [8.723, 7.297, 9.906], [1.861, 9.014, 10.633], [4.267, 8.167, 5.315], [3.259, 9.254, 6.065], [3.869, 7.798, 8.433], [1.657, 8.867, 5.954], [5.261, 3.991, 6.068], [7.798, 2.071, 13.82], [7.932, 6.13, 10.705], [0.657, 3.15, 18.638], [4.216, 2.88, 5.443], [4.221, 9.531, 11.89], [5.703, 10.116, 12.057], [7.44, 5.993, 12.289], [3.726, 3.15, 10.026], [1.594, 2.156, 5.837], [10.28, 0.24, 6.19], [2.362, 7.375, 8.861], [4.468, 8.068, 9.896], [0.515, 6.592, 14.607], [8.092, 7.309, 8.378], [8.403, 1.5, 9.425], [2.586, 1.568, 12.11], [7.103, 2.587, 11.306], [3.715, 9.208, 7.635], [8.109, 2.971, 12.505], [8.595, 8.644, 10.859], [5.203, 6.975, 5.994], [7.899, 4.515, 12.801], [8.313, 3.641, 7.962], [6.736, 9.087, 12.73], [8.289, 8.67, 12.497], [0.012, 2.103, 7.987], [10.368, 7.165, 9.793], [4.516, 6.73, 7.433], [3.172, 1.799, 6.114], [5.078, 5.465, 5.368], [3.427, 1.845, 7.725], [10.412, 5.194, 12.331], [9.816, 3.817, 9.952], [3.462, 0.288, 5.557], [4.916, 3.97, 7.68], [1.963, 9.171, 13.322], [6.424, 0.125, 10.696], [9.313, 2.744, 8.856], [0.452, 5.197, 13.893], [0.502, 9.185, 8.295], [5.384, 1.794, 17.583], [4.038, 3.986, 22.807], [1.561, 2.231, 24.565], [4.37, 5.736, 24.619], [9.62, 2.229, 24.619], [1.561, 5.734, 24.565], [0.725, 9.29, 16.132], [9.183, 5.906, 19.223], [2.927, 9.233, 23.092], [6.81, 9.235, 24.563], [5.515, 7.482, 24.193], [0.264, 3.978, 24.194], [4.037, 0.484, 22.808], [1.51, 7.484, 22.606], [0.263, 7.48, 24.193], [0.252, 5.549, 20.377], [4.174, 4.864, 15.752], [0.266, 0.479, 24.194], [8.178, 9.232, 23.092], [0.041, 9.142, 20.677], [2.804, 4.218, 18.933], [9.29, 0.48, 22.807], [3.938, 1.69, 19.047], [6.76, 7.48, 22.606], [2.731, 2.208, 20.88], [1.561, 9.231, 24.565], [-0.084, 7.58, 18.754], [6.812, 5.735, 24.566], [7.96, 5.732, 20.903], [2.564, 9.162, 20.978], [6.617, 4.04, 20.353], [5.412, 2.431, 20.425], [5.446, 5.654, 20.868], [1.412, 7.544, 20.402], [1.435, 3.838, 20.54], [2.926, 5.735, 23.092], [5.513, 0.482, 24.194], [4.369, 9.232, 24.618], [6.808, 2.231, 24.564], [5.322, 3.662, 16.68], [9.116, 9.24, 19.123], [9.621, 5.73, 24.616], [1.51, 3.982, 22.609], [9.311, 2.372, 16.886], [8.177, 2.229, 23.093], [8.177, 5.73, 23.091], [4.367, 2.236, 24.62], [7.628, 9.285, 20.828], [0.105, 2.236, 20.822], [6.933, 0.342, 15.385], [9.288, 3.978, 22.808], [7.939, 2.325, 20.918], [2.927, 2.235, 23.092], [6.76, 0.482, 22.607], [7.764, 0.664, 18.957], [5.512, 3.984, 24.195], [9.341, 2.14, 19.251], [6.757, 3.984, 22.609], [8.476, 9.447, 17.19], [1.51, 0.485, 22.607], [9.288, 7.481, 22.804], [6.585, 7.394, 20.511], [5.097, 0.033, 19.479], [2.742, 5.786, 20.985], [6.578, 0.719, 20.57], [5.182, 7.61, 19.181], [4.039, 7.484, 22.805], [9.62, 9.23, 24.618], [1.296, 0.329, 20.46], [7.905, 7.45, 19.021], [4.066, 5.936, 19.372], [7.281, 4.166, 16.114], [1.758, 4.284, 13.955], [3.528, 0.186, 15.393], [0.77, 0.218, 12.27], [3.908, 3.678, 12.611], [9.384, 0.145, 15.494], [2.963, 7.971, 15.558], [6.222, 10.138, 17.408], [2.952, 2.376, 14.479], [2.978, 2.621, 17.04], [5.495, 4.538, 18.568], [9.028, 4.092, 16.357], [1.022, 0.824, 14.458], [9.375, 5.677, 17.154], [1.193, 4.663, 16.67], [3.938, 5.742, 13.559], [8.309, 4.002, 18.9], [9.727, 4.255, 14.726], [2.494, 7.068, 18.733], [2.211, 9.528, 15.048], [1.141, 6.988, 16.763], [-0.193, 0.413, 18.928], [2.463, 0.47, 18.892], [5.527, 0.85, 13.088]]}, "notes_on_the_results": {"known_limit": "Where our DFT code holds a lanthanide's 4f shell in the core, it uses pslibrary's PAW files with an added f projector. That projector was set by agreement with VASP, so a repeat in VASP isn't wholly independent. "}, "run_times": ["melt and quench of 2 cells with the learned potential PET-MAD, 64 runs (167 atoms): 3,200 to 5,192 s each on 4 vCPUs (AMD EPYC, Intel Xeon).", "r²SCAN relaxation in our DFT code, 128 runs (167 atoms): 168 to 844 s each on 16 vCPUs (AMD EPYC, Intel Xeon).", "HSE06 single point in our DFT code, 4 runs (167 atoms): 476 to 1,114 s each on 16 vCPUs (AMD EPYC, Intel Xeon)."]}